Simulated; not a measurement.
{"formula": "RbTlCeCl6", "space_group": "P-31c", "property": "effective masses", "method": {"name": "r²SCAN+rVV10 without spin–orbit coupling or phonons, as the bare bands' conductivity masses, averaged over each edge's carriers at 300 K", "program": "The DFT code and BoltzTraP2 26.3.1", "known_error": "Our tests don't cover masses that fail their checks, or that are from a gap under 0.1 eV."}, "notes": ["Carrier masses, by BoltzTraP2 on the DFT code's bands in r²SCAN+rVV10 without spin–orbit coupling, whose gap is 1.25 eV. They are averaged over the carriers in all of a band edge's valleys at 300 K, with one relaxation time. The figures in these notes are only a guide, and aren't given as values.", "Values are capped at 50 mₑ. A heavier mass is only rough, and the interpolation's noise can make it far too light.", "The remaining notes are on the crystal's structure and ground state.", "Without spin–orbit coupling, the gap in r²SCAN+rVV10 of a halide of Tl or Pb is typically about 10% too narrow."], "caution": "Some of these results are doubtful; see the notes after them.", "structure": {"cell": {"a": 7.919, "c": 11.244}, "sites": [["Rb", "2c", "1/3", "2/3", 0.25], ["Tl", "2b", 0, 0, 0], ["Ce", "2d", "2/3", "1/3", 0.25], ["Cl", "12i", 0.0615, 0.3882, 0.6192]], "relaxed_in": "r²SCAN+rVV10", "starting_structure": "a calculated one from the Alexandria database"}, "values": {"electron_mass_mₑ": null, "hole_mass_mₑ": null}, "ground_state": {"method": "r²SCAN+rVV10", "program": "dft", "energy_above_hull_meV_per_atom": 57, "magnetic_order": "none"}, "notes_on_the_results": {"notes": ["Electrons, whose edge lies at Γ: 42000 mₑ in the ab plane and 15000 along c, with a harmonic mean of 26000. Their density-of-states mass, with all bands and valleys, is 39.8 mₑ. Two bands meet at the edge, to within 5 meV.", "Holes, whose edge lies at Γ: 1.23 mₑ in the ab plane and 1.53 along c, with a harmonic mean of 1.31. Their density-of-states mass, with all bands and valleys, is 1.24 mₑ. At the edge's own wavevector, the next band lies 0.48 eV lower. Among the states within 0.1 eV of the edge, that vertical distance falls to about 0.21 eV.", "The interpolation failed our checks on a uniform k-mesh of 81 points, so these masses are from one of 2,187, with any finer points near the band edges.", "These masses aren't settled, since they fail our usual checks: the electrons' interpolated slopes are too far from the calculated ones."]}, "run_times": {"this_property": ["r²SCAN+rVV10 single point with band energies, 33 runs (18 atoms, 18 k-points): from 9 s (bands at 63 k-points) to 3.2 min (bands at 612 k-points) on 16 vCPUs, summing to 24 min.", "r²SCAN+rVV10 single point with band energies, 5 runs (18 atoms, 18 k-points): from 6 s to 10 s (both of those: bands at 1 k-point) on 4 vCPUs (AMD EPYC), summing to 40 s.", "BoltzTraP2, band interpolation and Boltzmann transport, 2 runs (18 atoms, 16 bands): 6 s (123 irreducible k-points) and 21 s (341 irreducible k-points) on 4 vCPUs (Intel Xeon).", "BoltzTraP2, band interpolation and Boltzmann transport, 2 runs (18 atoms, 16 bands): 62 s (1,018 irreducible k-points) and 7.0 min (2,766 irreducible k-points) on 32 vCPUs (AMD EPYC).", "Together these used 11 vCPU-hours."]}}